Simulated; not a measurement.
{"step": "SiICH3* → CH3* + SiI*", "face": "tetragonal WSi₂(112)", "about": "Part of a network of reactions for the thermal atomic layer deposition of WSi2 on itself. The slab was cut from the crystal at rev-vdW-DF2's lattice (a = 3.226, c = 7.858 Å), and is 8.4 Å thick, with its lowest 57% of atoms held and Si outermost. In rev-vdW-DF2 it had the lowest surface energy of 19 endings of 9 low-index faces that aren't polar, each in its smallest cell, at chemical potentials midway between those of the film's equilibria with its two neighbouring solids. In rev-vdW-DF2's tests of this slab with Cl, CO and an adatom, a finer k-mesh than the energies' moved an energy of adsorption by up to 0.005 eV (0.3%), a wider cell (where the site was the same) by 0.04 eV (2.4%), and more held layers by 0.09 eV (5.5%), where the percentages are of those energies' mean size. Its outer atoms shift off their symmetric places, in patterns that lie within 0.02 eV a cell of one another. The film is taken to be this form of the crystal, though it may grow in another, or be amorphous.", "method": "Plane-wave PAW DFT in our DFT code. rev-vdW-DF2 made the structures and vibrations, from starts that learned potentials proposed, and r²SCAN+rVV10, optB88-vdW and RPBE are single points on those structures. optB88-vdW is close kin to rev-vdW-DF2, so their agreement shows little, and RPBE has no dispersion, so it binds large fragments too weakly. A star marks what is adsorbed. Each fragment is alone in its cell on a clean face, where a film that grows is crowded and rough. Energies are electronic, with no zero-point energy unless they say so. The slab is W24Si60, with its lowest 48 atoms held, in a cell of 1.24 nm² by 25 Å, with a dipole correction. Its k-mesh is 2×2 shifted for structures and 3×3 for energies, which are extrapolated from a Gaussian smearing of 0.2 eV. Each energy had a search for lower electronic states. rev-vdW-DF2's also tested for a magnet, and the other methods have spin only where it found one. Wavenumbers are with the slab held still, so by the reduced mass the stretch of a bond to one of its atoms is too low, by up to about half where that atom is much the lighter. Reactants and products are each at their lowest found, and apart, from runs that aren't among those timed here. Atoms count as bonded within 1.22 times the sum of their covalent radii plus 0.1 Å, and hollows of different stacking aren't told apart.", "search": "The learned potential PET-MAD began 18 scans and 40 guesses with the bonds half made, and refined the lowest, which it also tried at 24 other places. Another learned potential climbed from 32 copies of the lowest tops. DFT tried 2 of the lowest paths, and a lower one may exist. Moves between sites and conformers are taken to be faster than the step. One calculator jumped between all these structures, which is the likely cause of any warning on its trajectory's energy.", "known_errors": ["Against 15 barriers of small molecules on Ru, Rh, Ir and NiAl, derived from measurements (three are those of functionals that match molecular beams, one of them RPBE), the mean absolute error was 0.41 eV (46% of the mean size) in rev-vdW-DF2, 0.50 (55%) in r²SCAN+rVV10, 0.35 (39%) in optB88-vdW and 0.16 (18%) in RPBE. On average rev-vdW-DF2 put the 7 from the gas 0.56 eV (77%) too low, the 5 splittings on the surface 0.29 eV (31%) too low and the 3 recombinations 0.28 eV (22%) too high. In rev-vdW-DF2, 29 differences between them of over 0.2 eV (0.87 on average) were 58% off, and 86% had the right sign. So rev-vdW-DF2 missed our pass mark (0.2 eV and 25%, with differences under 50% off and 85% right in sign). RPBE met it. Trends between faces are barely tested. No measured case had a halogen, a precursor or a large ligand, or was on Mo or a silicide.", "A random 162 steps were searched again on PET-MAD alone, about three times as hard and from another seed. In rev-vdW-DF2 its top was over 0.1 eV lower (about 14% of a typical barrier) in 24, and that much higher in 11. Only 10 of the lower ones were converged saddles that lead to the products, and those were at most 0.5 eV lower.", "As a test of the program alone, VASP made r²SCAN+rVV10 single points on the same structures for 1099 steps of smaller fragments without spin. Its barriers differed from our DFT code's by a mean 0.004 eV (0.6% of their mean size), and by at most 0.03."], "outcome": "The top is a saddle that was converged on DFT's forces, with a negative curvature along its mode. DFT relaxations from its two sides gave the structures before and after it. Those could stop at 0.05 eV/Å, so either may be a shelf and no true minimum.", "top_above_the_reactants_eV": {"rev-vdW-DF2": 1.24, "r²SCAN+rVV10": 1.28, "optB88-vdW": 1.36, "RPBE": 1.32, "range": "0.12 eV, 9% of their mean size (0.12 eV without RPBE)"}, "reaction_energy_eV": {"rev-vdW-DF2": -0.18, "r²SCAN+rVV10": -0.22, "optB88-vdW": -0.17, "RPBE": -0.32, "range": "0.15 eV, 67% of their mean size (0.05 eV without RPBE)", "signs": "agree"}, "rates": {"about": "By transition-state theory, at kT/h over the highest in free energy of the top and the two sides, with no tunnelling, diffusion or count of equivalent paths. Where two fragments meet, a constant is per site, and is to be multiplied by both coverages. The adsorbate's atoms vibrate harmonically on a rigid slab, with imaginary modes and those under 50 cm⁻¹ raised to that, which understates the entropy of what is loosely bound.", "°C": [200, 300, 400], "forward": {"rev-vdW-DF2_zero_point_change_to_the_top_eV": -0.05, "rev-vdW-DF2_prefactor_over_the_top_at_300_°C_per_s": "3.6e+12", "log10_rate_constant_per_s": {"rev-vdW-DF2": [-0.2, 2.0, 3.6], "r²SCAN+rVV10": [-0.7, 1.7, 3.3], "optB88-vdW": [-1.5, 1.0, 2.7], "RPBE": [-1.0, 1.4, 3.1], "range": [1.3, 1.0, 0.9], "range_without_RPBE": [1.3, 1.0, 0.9]}}, "backward": {"rev-vdW-DF2_zero_point_change_to_the_top_eV": -0.04, "rev-vdW-DF2_prefactor_over_the_top_at_300_°C_per_s": "3.3e+12", "log10_rate_constant_per_s": {"rev-vdW-DF2": [-2.2, 0.4, 2.2], "r²SCAN+rVV10": [-3.1, -0.4, 1.6], "optB88-vdW": [-3.5, -0.7, 1.3], "RPBE": [-4.5, -1.5, 0.6], "range": [2.3, 1.9, 1.6], "range_without_RPBE": [1.3, 1.1, 0.9]}}}, "in_rev-vdW-DF2": {"apart": {"SiICH3*": "Si to 1 Si and 1 W", "CH3*": "C to 1 Si", "SiI*": "Si to 2 Si and 1 W"}, "along_the_path": {"before": {"eV_against_the_top_on_the_structures_mesh": -0.17, "parting_C1–Si5_Å": 1.94, "bonded": "Si to 3 Si and 1 W"}, "top": {"eV_against_the_top_on_the_structures_mesh": 0.0, "parting_C1–Si5_Å": 2.11, "bonded": "C to 1 Si; Si to 4 Si and 1 W"}, "after": {"eV_against_the_top_on_the_structures_mesh": -1.33, "parting_C1–Si5_Å": 3.5, "bonded": "C to 1 Si; Si to 4 Si and 2 W"}}, "at_the_top": {"bonds_to_the_slab_Å": {"C1–Si(s)": [2.31], "Si5–Si(s)": [2.4, 2.56, 2.67, 2.88], "Si5–W(s)": [2.63]}, "own_bonds_Å": {"C1–H2": 1.1, "C1–H3": 1.1, "C1–H4": 1.11, "C1–Si5": 2.11, "Si5–I6": 2.57}, "bader_charge_e": -0.29, "bader_charges_e": {"C1": -0.68, "H2": 0.06, "H3": 0.05, "H4": 0.03, "Si5": 0.66, "I6": -0.4}, "work_function_eV": {"clean": 4.63, "with_it": 4.45}, "d_band_centre_of_the_bonded_atoms_when_clean_eV": -0.31, "largest_move_of_a_slab_atom_Å": 0.86, "wavenumbers_cm-1": "101i 25 65 91 138 173 210 231 369 380 636 713 1202 1356 1370 2882 2959 3041", "structure_Å": "C1 0.00 0.00 2.05; H2 0.10 -0.98 2.55; H3 0.37 0.82 2.69; H4 -1.10 0.14 1.95; Si5 1.60 -0.24 0.70; I6 3.24 -0.37 2.67; Si(s) -0.50 0.58 -0.12; Si(s) 2.38 -0.77 -1.80; W(s) 1.56 1.64 -1.15; Si(s) 0.68 -2.34 -0.43; Si(s) 3.99 0.84 -0.50"}}, "notes_on_the_results": {"doubts": ["The top moves an atom of the slab by 0.86 Å, so it doesn't simply lie on the face as that was cut."]}, "run_times": ["a search for a fragment's poses with the learned potential PET-MAD (90 atoms): 669 s on 16 vCPUs (Intel Xeon).", "a search for a step's saddles with the learned potential PET-MAD (90 atoms): 2,110 s on 16 vCPUs (Intel Xeon).", "rev-vdW-DF2 search for a saddle and its ends in our DFT code, with the learned potential PET-MAD choosing the steps (90 atoms): 501 s on 16 vCPUs (AMD EPYC).", "rev-vdW-DF2 relaxation of a slab in our DFT code (84 atoms): 26 s on 16 vCPUs (AMD EPYC).", "rev-vdW-DF2 single point on a slab in our DFT code, with a search for lower electronic states, 3 runs (84 to 90 atoms): 16 to 612 s each on 16 vCPUs (AMD EPYC, Intel Xeon).", "r²SCAN+rVV10 single point on a slab in our DFT code, with a search for lower electronic states, 2 runs (84 to 90 atoms): 82 to 113 s each on 16 vCPUs (AMD EPYC).", "optB88-vdW single point on a slab in our DFT code, with a search for lower electronic states, 2 runs (84 to 90 atoms): 29 to 147 s each on 16 vCPUs (AMD EPYC, Intel Xeon).", "RPBE single point on a slab in our DFT code, with a search for lower electronic states, 2 runs (84 to 90 atoms): 19 to 58 s each on 16 vCPUs (AMD EPYC, Intel Xeon).", "searches for saddles and their ends with a learned potential, and not DFT (90 atoms): 11 s on one shared H100.", "rev-vdW-DF2 force constants of an adsorbate by finite differences in our DFT code (90 atoms): 617 s on 16 vCPUs (Intel Xeon)."]}